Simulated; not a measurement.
{"material": "amorphous Zn₅₉Sn₄₁ oxide", "family": "amorphous oxide semiconductors", "design": {"base": "Sn", "second": "Zn", "second_percent": 59, "third": null, "third_percent": 0, "fourth": null, "fourth_percent": 0}, "nominal_atomic_percent": {"O": 58.51, "Sn": 17.01, "Zn": 24.48}, "method": "One cell of this glass, which learned potentials quenched from the melt and DFT then relaxed. One cell's values scatter about the glass's. Springs kept the hot anions from pairing. So fast a quench leaves more disorder than a real glass has, and the composition may really crystallise or unmix. VASP then calculated the cells in r²SCAN+rVV10 at one k-point, without spin. A cell counts as relaxed if no force is over 0.15 eV/Å. A learned potential proposes how the ions follow a strain or a field, and directions in which it slides are pinned. That can leave one cell's modulus a fifth too high. The moduli are Voigt's averages, an upper bound. Neighbours are counted within 1.32 times the cation's usual distance to its three nearest anions, and their means are over the cations. The mean bond length averages each kind of bond's median. The formation energy is from the elements' crystals and molecules, whose runs had their own cutoff and k-meshes, with no correction. The electrons' responses are plain r²SCAN's. ε∞ is from our DFT code, by perturbation theory on a 3×3×3 mesh, with the cells as VASP had relaxed them. The ions' part of κ is VASP's, with Born charges from a finite field at one k-point. The spectrum is VASP's, of independent electrons on a 3×3×3 mesh, with the empty bands raised by HSE06's shift. Tauc's line is fitted where α is 30,000 to 200,000 per cm, and no gap is given where it ends well below the cells' lowest transitions. The index is at 633 nm, from our DFT code's ε∞, with that spectrum's dispersion.", "check_against_measurements": {"summary": "Against measurements on dense films and bulk glasses of oxides and oxynitrides, this method's mean error, and its root-mean-square error in a change, were: density 1% low and 5% (45 cases); Young's modulus 18% low and 21% (29 cases); index 1% high and 3% (34 cases); dielectric constant κ 3% low and 37% (76 cases); Tauc gap 13% low and 23% (31 cases, and 1 with no value). Over amorphous materials of all sorts, they were 1% high and 2% for 50 bond lengths, and 1% high and 13% for 53 coordination numbers. No formation energy or thermal conductivity was compared. Those cases had ε∞ from VASP's finite field at one k-point, so the index and κ with our DFT code's ε∞ haven't been compared with measurements.", "properties": {"density": {"bar": "met", "least_change_taken_as_resolved": "12%"}, "Young's modulus": {"bar": "missed, with an error in a change of 21% (23% among films), against a bar of 11% and 64% for predicting no change", "least_change_taken_as_resolved": "26%"}, "refractive index": {"bar": "missed, with an error in a change of 4.1% among films, against a bar of 3.5% and 19% for predicting no change", "least_change_taken_as_resolved": "7%"}, "dielectric constant κ": {"bar": "missed, with an error in a change of 37% (45% among films), against a bar of 15% and 90% for predicting no change", "least_change_taken_as_resolved": "57%"}, "mean bond length": {"bar": "missed, with an error in a change of 2.7% among films, against a bar of 2% and 22% for predicting no change", "least_change_taken_as_resolved": "4%"}, "mean coordination number": {"bar": "missed, with an error in a change of 13% (15% among films), against a bar of 10% and 69% for predicting no change", "least_change_taken_as_resolved": "17%"}}}, "atoms_in_the_cell": {"O": 58, "Sn": 17, "Zn": 24}, "density_g_per_cm3": 6.264, "youngs_modulus_gpa": 122.613, "mean_coordination": 5.098, "mean_bond_length_angstrom": 2.041, "formation_energy_ev_per_atom": -1.692, "static_dielectric_constant": 14.145, "refractive_index": 2.129, "bulk_modulus_gpa": 125.2, "shear_modulus_gpa": 45.862, "electronic_dielectric_constant": 4.293, "hse06_gap_between_levels_at_gamma_ev": 2.321, "failures": [], "structure_from_the_learned_potential": {"cubic_cell_side_angstrom": 10.635, "positions_angstrom": {"O": [[1.458, 5.16, 4.671], [0.29, 8.032, 3.997], [10.28, 2.744, 1.887], [1.374, 5.653, 7.565], [7.171, 0.302, 4.73], [4.348, 4.41, 5.842], [7.177, 3.305, 5.549], [10.057, 3.512, 7.79], [4.374, 1.062, 5.712], [6.293, 9.948, 7.485], [3.455, 2.201, 0.595], [6.063, 0.01, 10.085], [3.939, 3.792, 9.114], [3.238, 6.41, 10.344], [2.61, 8.506, 2.539], [6.462, 5.624, 4.019], [9.035, 6.511, 8.555], [5.584, 8.16, 1.401], [0.449, 8.341, 6.884], [2.871, 7.548, 5.521], [7.731, 3.319, 2.833], [4.789, 0.451, 2.38], [3.258, 9.296, 7.709], [3.22, 9.68, 10.579], [10.123, 0.22, 4.205], [1.072, 4.449, 10.349], [6.632, 7.107, 6.363], [1.147, 8.154, 9.355], [9.411, 5.56, 2.903], [2.122, 4.176, 2.182], [0.887, 6.598, 1.792], [8.818, 8.867, 6.014], [2.173, 2.333, 4.201], [10.522, 9.279, 1.632], [5.202, 8.602, 4.801], [1.594, 0.772, 2.177], [6.328, 2.158, 8.065], [8.599, 9.637, 9.515], [9.006, 0.732, 7.125], [8.342, 0.591, 1.55], [5.953, 7.907, 9.435], [9.859, 3.085, 4.853], [0.606, 0.62, 9.884], [6.437, 2.914, 0.618], [6.793, 5.89, 1.438], [1.896, 10.18, 5.003], [9.193, 4.379, 0.221], [8.066, 8.435, 3.286], [4.017, 6.456, 7.501], [2.012, 3.225, 6.695], [6.419, 5.349, 9.463], [3.835, 5.99, 3.683], [9.409, 5.544, 5.766], [8.7, 1.765, 9.739], [4.56, 4.873, 1.167], [8.771, 7.555, 0.538], [1.041, 0.632, 7.236], [4.738, 3.056, 3.362]], "Sn": [[0.177, 4.647, 1.579], [3.166, 4.611, 7.529], [7.469, 0.545, 8.623], [3.113, 4.087, 4.073], [5.204, 6.541, 0.111], [8.287, 4.563, 4.405], [8.458, 2.524, 0.98], [6.026, 4.218, 2.315], [10.472, 10.1, 6.111], [0.3, 4.256, 6.174], [2.177, 7.551, 7.549], [1.986, 6.941, 3.742], [1.098, 9.806, 3.178], [6.893, 9.155, 5.782], [2.962, 4.188, 0.251], [4.862, 6.56, 5.467], [9.661, 7.564, 2.371]], "Zn": [[9.82, 8.078, 9.488], [9.473, 7.183, 6.695], [5.567, 2.541, 6.329], [8.364, 10.404, 3.248], [5.994, 3.491, 9.346], [5.455, 0.972, 4.088], [9.738, 10.549, 0.296], [6.95, 6.718, 8.181], [6.58, 7.302, 2.855], [2.414, 1.395, 5.959], [2.182, 0.744, 0.308], [4.167, 9.404, 1.692], [3.252, 1.704, 2.583], [8.046, 5.852, 10.571], [7.121, 8.965, 0.108], [0.32, 2.028, 3.526], [8.385, 1.878, 5.747], [10.205, 4.874, 9.092], [5.281, 1.289, 0.629], [1.701, 10.07, 8.776], [4.779, 9.479, 9.0], [2.091, 7.857, 0.428], [3.651, 9.595, 5.706], [10.382, 1.748, 8.478]]}}, "structure_relaxed_by_dft": {"cubic_cell_side_angstrom": 10.617, "positions_angstrom": {"O": [[1.454, 5.146, 4.664], [0.28, 8.006, 4.0], [10.261, 2.726, 1.88], [1.369, 5.642, 7.558], [7.165, 0.318, 4.718], [4.332, 4.401, 5.829], [7.162, 3.304, 5.557], [10.03, 3.51, 7.776], [4.367, 1.052, 5.702], [6.287, 9.919, 7.461], [3.456, 2.201, 0.607], [6.061, 0.007, 10.068], [3.935, 3.768, 9.101], [3.225, 6.39, 10.302], [2.59, 8.485, 2.522], [6.438, 5.607, 4.022], [9.017, 6.5, 8.549], [5.558, 8.142, 1.403], [0.46, 8.323, 6.868], [2.868, 7.522, 5.515], [7.721, 3.308, 2.834], [4.792, 0.449, 2.377], [3.259, 9.28, 7.689], [3.218, 9.671, 10.542], [10.108, 0.219, 4.202], [1.068, 4.427, 10.327], [6.625, 7.092, 6.34], [1.147, 8.143, 9.343], [9.398, 5.539, 2.914], [2.116, 4.175, 2.18], [0.869, 6.585, 1.777], [8.809, 8.852, 6.006], [2.173, 2.329, 4.194], [10.475, 9.269, 1.648], [5.196, 8.578, 4.768], [1.591, 0.76, 2.171], [6.31, 2.138, 8.053], [8.602, 9.627, 9.493], [8.998, 0.727, 7.118], [8.304, 0.588, 1.533], [5.959, 7.903, 9.423], [9.841, 3.074, 4.852], [0.61, 0.636, 9.87], [6.422, 2.919, 0.623], [6.785, 5.886, 1.435], [1.896, 10.155, 4.991], [9.169, 4.382, 0.231], [8.039, 8.421, 3.301], [4.022, 6.443, 7.495], [2.008, 3.217, 6.693], [6.392, 5.344, 9.431], [3.83, 5.982, 3.664], [9.397, 5.541, 5.754], [8.679, 1.783, 9.716], [4.544, 4.878, 1.175], [8.746, 7.553, 0.543], [1.048, 0.635, 7.229], [4.742, 3.041, 3.361]], "Sn": [[0.171, 4.632, 1.574], [3.166, 4.602, 7.524], [7.465, 0.537, 8.602], [3.112, 4.079, 4.061], [5.191, 6.535, 0.102], [8.27, 4.55, 4.407], [8.439, 2.524, 0.975], [6.018, 4.218, 2.309], [10.459, 10.083, 6.108], [0.301, 4.247, 6.167], [2.185, 7.535, 7.547], [1.98, 6.926, 3.743], [1.086, 9.785, 3.176], [6.887, 9.138, 5.751], [2.958, 4.178, 0.251], [4.859, 6.54, 5.452], [9.628, 7.541, 2.38]], "Zn": [[9.808, 8.067, 9.476], [9.466, 7.174, 6.681], [5.549, 2.538, 6.322], [8.351, 10.392, 3.229], [5.999, 3.479, 9.324], [5.459, 1.013, 4.073], [9.73, 10.536, 0.295], [6.946, 6.724, 8.162], [6.549, 7.296, 2.858], [2.415, 1.392, 5.956], [2.187, 0.751, 0.307], [4.154, 9.392, 1.689], [3.248, 1.685, 2.592], [8.025, 5.852, 10.535], [7.118, 8.96, 0.129], [0.322, 2.019, 3.52], [8.368, 1.854, 5.719], [10.183, 4.876, 9.076], [5.282, 1.287, 0.628], [1.704, 10.057, 8.765], [4.776, 9.47, 8.974], [2.082, 7.833, 0.437], [3.659, 9.587, 5.691], [10.368, 1.754, 8.461]]}}, "run_times": ["r²SCAN response to a field in our DFT code, 4 runs (99 to 101 atoms): 26 to 32 s each on one H100."]}